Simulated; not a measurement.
{"formula": "PbInVCl6", "space_group": "P312", "property": "magnetic ground state among collinear orders", "method": {"name": "r²SCAN+U+rVV10 (U = 1 eV on V)", "program": "dft", "known_error": "On oxides and halides with a U in our tests, it told rightly whether a magnet has a net moment or is an antiferromagnet in 158 of 184, missed measured ordered moments by 0.3 μB on average, and gave an order to 10 of 11 that really have none. Its competing phases and elements may have used any of our builds. Put on one zero, their energies agreed within 0.13 meV per atom in nine of ten, but about one magnetic run in fifty ended in another state."}, "notes": ["The moments are spins alone, and a site's is that within a sphere whose radius is about 0.4 of its atom's shortest bond.", "The values with spin–orbit coupling rest on a further run, with no atom moved and the spins started along c. All the others leave it out.", "In our tests on five chlorides and bromides, the gap in r²SCAN with a U was up to 1.5 eV too narrow."], "caution": "Some of these results are doubtful; see the notes after them.", "values": {"magnetic_order": "ferromagnetic", "kind_of_order_is_decided_in_this_method": false, "net_moment_μB_per_formula_unit": 2.0, "magnetisation_T": 0.088, "site_moments_μB": {"V": 1.77}, "with_spin_orbit": {"sizes_of_spin_moments_μB": {"V": 1.77}, "net_spin_moment_μB_per_formula_unit": 2.0}, "without_it_on_the_same_k_points": {"sizes_of_spin_moments_μB": {"V": 1.77}, "net_spin_moment_μB_per_formula_unit": 2.0}, "list_of_orders": [{"order": "parallel spins", "energy_meV_per_magnetic_atom": 0}, {"order": "spins opposed in all of the V–V pairs at 6.31 Å and none at 6.98 Å", "energy_meV_per_magnetic_atom": 0.1}, {"order": "spins opposed in all of the V–V pairs at 6.31 Å and 2/3 at 6.98 Å", "energy_meV_per_magnetic_atom": 1.5}, {"order": "spins opposed in none of the V–V pairs at 6.31 Å and 2/3 at 6.98 Å", "energy_meV_per_magnetic_atom": 2.0}]}, "structure": {"cell": {"a": 6.981, "c": 6.308}, "sites": [["Pb", "1a", 0, 0, 0], ["In", "1d", "1/3", "2/3", 0.5], ["V", "1e", "2/3", "1/3", 0], ["Cl", "6l", 0.3839, 0.0572, 0.7774]], "relaxed_in": "r²SCAN+U+rVV10 (U = 1 eV on V)", "starting_structure": "a calculated one from the Alexandria database"}, "ground_state": {"method": "r²SCAN+U+rVV10", "program": "dft", "energy_above_hull_meV_per_atom": 138}, "notes_on_the_results": {"notes": ["By their coarse meshes of k-points, the list's energies can be several meV off.", "The magnetic order is undecided, since the lowest states are too close to rank with confidence. One of them has opposed spins and no net moment, and the values are for another.", "This is the lowest state found from five collinear starts. The list's distances and energies, per V, are from rougher runs with fewer k-points, on the structure relaxed from parallel spins. With the full k-points, and relaxed only where that promised a gain, the best other state lies 0.1 meV per V higher. The gap depends on the order: in r²SCAN+U+rVV10 and on the same k-points, another state, with opposed spins and no net moment, has a gap that is 0.19 eV wider. The list leaves out the state without moments, which lies at +1945.", "The electrons with a U may settle in several states, and this is the lowest that a search found in this cell."]}}